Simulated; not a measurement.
{"pair": "Re–Pt", "atomic_numbers": [75, 78], "series": ["Short-range repulsion between Re and another atom", "Short-range repulsion between Pt and another atom"], "about": "The energy of two neutral atoms as they're pushed together, over that of the separate atoms in the same method. It sets how an ion scatters and slows in plasma etching, sputtering and implantation. Each value is that of the lowest electronic state found with the nuclei at rest. A real collision can be too fast to stay in that state, and can eject electrons, and in a solid the neighbours change the last few eV.", "method": "All-electron calculations in PySCF, spin-unrestricted, with scalar relativity (spin-free X2C), Gaussian nuclei, density fitting and no spin–orbit coupling. The basis is Dyall's uncontracted all-electron triple-zeta one, to which we added even-tempered diffuse functions, and d and f functions in its gaps. It has no counterpoise correction. Of the functionals, r²SCAN is the main one, and only ωB97M-V has a term for dispersion.", "search": "At each distance r²SCAN searched the spins and the numbers of filled σ, π, δ and φ orbitals, in the like double-zeta basis, with real orbitals and the symmetry C2v. It moved one electron at a time, tried the neighbouring distances' configurations and orbitals, and tried opposite spins on the two atoms. The other methods ranked up to twelve of its configurations within 2 eV of its lowest, in that basis. Its own lowest few and each of theirs were then run in the triple-zeta basis, where each method gives its lowest. They all start from r²SCAN's orbitals, so they can miss a state that it puts higher or lacks, as where Hartree–Fock would part the two spins further, or slide into another of the same symmetry. No solution's stability was tested, so one may be a saddle point, and too high. For each free atom, up to eight within 2 eV were run in every method. A d-block atom was also run from every high-spin filling of its s and d orbitals, and of their hybrids. Under about 100 eV, Hartree–Fock then made a like search of its own for the pair, and gives the lower of its two results. MP2 and CCSD(T) weren't run on that search's states.", "correlated_methods": "CCSD(T) is unrestricted MP2 in the triple-zeta basis, plus the difference between CCSD(T) and MP2 in the double-zeta one, without its highest empty orbitals. For the pair it's the lowest over the configurations that are lowest in r²SCAN, ωB97M-V or MP2. A run with an amplitude over 0.6 has broken down, and isn't counted, for the pair or for an atom. CCSD(T) also needs the same Hartree–Fock determinant in both bases. So under 100 eV it isn't given where a jump in the difference between their MP2 correlation energies suggests otherwise, as at about 0.2% of points. MP2 and CCSD(T) correlate the outer 17 of the 153 electrons, and are given only at distances where a gap still lies between those and the rest. In MP2 tests of four heavy pairs that freeze shallow shells, that raised the repulsion by up to 4% at 20 to 110 eV, and by up to 16% at a few eV.", "formulas": "ZBL, Kr–C and Molière aren't calculations of this pair. They're the general screened Coulomb formulas that simulators of sputtering and implantation use, with the last two on Firsov's screening length, as in SDTrimSP's manual (Mutzke et al., report IPP 2019-02).", "numerical_checks": "A sample of 89 pairs was searched again, about twice as widely. Atoms with open d shells are the hardest to search, and there is one such atom in 39 of those pairs, and two in 14. Of the sample's 1845 distances, the second search was over 0.05 eV lower at 5 (at worst by 0.08 eV, for Mg–La at 2.2 Å, or 4% of its energy of 2.11 eV), and the first at 4 (at worst by 0.12 eV, for Br–Zr at 2 Å, or 7.1% of its energy of -1.67 eV). At 24 test geometries of 12 pairs, a much finer grid, exact integrals on the same density, and dropping fewer nearly dependent functions each moved r²SCAN's repulsion by at most 0.004 eV, and at most 0.7%.", "lab_check": "This sort of pair hasn't been checked against measurements, which we have only for pairs of noble gases. Pairs of noble gases missed our check against 26 curves of 14 pairs, which were fitted to the scattering of fast beams between 1954 and 1974, and mostly come from one review (Leonas, Sov. Phys. Usp. 15, 266 (1973)). At the middles of those curves, from 0.4 to 78 eV, r²SCAN's closest approach is off by a mean 5.4% (the mark was 5%, the signed mean is +3.7% and the worst 13%), CCSD(T)'s by 5.4% and the ZBL formula's by 9.7%. In its changes between pairs, of a mean 0.61 Å, r²SCAN is off by 21% (the mark was a third), with the right sign in 219 of the 222 over 0.1 Å.", "doubts": ["All the methods lack spin–orbit coupling, which is strong in Pt and Re. In rough tests of six pairs with W, Pt, Pb or Bi (smeared r²SCAN without spin, in the double-zeta basis), it raised the repulsion by 8 to 48% at 2 to 5 eV, and moved it by up to 5% near 35 eV, and by at most 0.6% over 200 eV. So the last few eV are probably too low, and the free atom's spin needn't be the real one's.", "Some of these results are doubtful; see the notes after them."], "free_atoms_in_r²SCAN": {"Re": {"spin": 5, "highest_filled_level_eV": -4.91}, "Pt": {"spin": 2, "highest_filled_level_eV": -5.54}}, "energies_eV": [{"distance_Å": 0.45, "r²SCAN": 7687.5, "LDA": 7668.6, "PBE0": 7682.1, "ωB97M-V": 7686.4, "Hartree–Fock": 7692.2, "MP2": 7686.3, "CCSD(T)": 7687.5, "ZBL": 8981.4, "Kr–C": 7351.7, "Molière": 9442.9}, {"distance_Å": 0.5, "r²SCAN": 5384.9, "LDA": 5369.4, "PBE0": 5380.8, "ωB97M-V": 5384.3, "Hartree–Fock": 5388.7, "MP2": 5385.9, "CCSD(T)": 5386.4, "ZBL": 6429.7, "Kr–C": 5176.5, "Molière": 6834.3}, {"distance_Å": 0.6, "r²SCAN": 2733.8, "LDA": 2723.9, "PBE0": 2731.6, "ωB97M-V": 2733.9, "Hartree–Fock": 2734.8, "ZBL": 3474.4, "Kr–C": 2707.7, "Molière": 3692.8}, {"distance_Å": 0.7, "r²SCAN": 1500.8, "LDA": 1493.5, "PBE0": 1499.6, "ωB97M-V": 1501.5, "Hartree–Fock": 1502.7, "ZBL": 1979.8, "Kr–C": 1492.7, "Molière": 2055.0}, {"distance_Å": 0.8, "r²SCAN": 859.2, "LDA": 853.4, "PBE0": 858.6, "ωB97M-V": 860.0, "Hartree–Fock": 862.0, "ZBL": 1174.4, "Kr–C": 853.5, "Molière": 1167.8}, {"distance_Å": 0.9, "r²SCAN": 505.5, "LDA": 501.0, "PBE0": 505.3, "ωB97M-V": 506.4, "Hartree–Fock": 508.8, "ZBL": 719.6, "Kr–C": 500.8, "Molière": 674.2}, {"distance_Å": 1.0, "r²SCAN": 303.7, "LDA": 300.1, "PBE0": 303.8, "ωB97M-V": 304.7, "Hartree–Fock": 307.2, "MP2": 305.7, "CCSD(T)": 306.3, "ZBL": 453.4, "Kr–C": 299.3, "Molière": 394.1}, {"distance_Å": 1.1, "r²SCAN": 185.0, "LDA": 181.9, "PBE0": 185.2, "ωB97M-V": 186.1, "Hartree–Fock": 188.8, "MP2": 186.6, "CCSD(T)": 187.4, "ZBL": 292.7, "Kr–C": 181.4, "Molière": 232.7}, {"distance_Å": 1.2, "r²SCAN": 113.0, "LDA": 110.1, "PBE0": 113.3, "ωB97M-V": 114.0, "Hartree–Fock": 117.6, "MP2": 114.3, "CCSD(T)": 115.2, "ZBL": 193.2, "Kr–C": 111.1, "Molière": 138.6}, {"distance_Å": 1.3, "r²SCAN": 68.69, "LDA": 65.71, "PBE0": 69.03, "ωB97M-V": 69.69, "Hartree–Fock": 73.69, "MP2": 69.53, "CCSD(T)": 70.42, "ZBL": 130.1, "Kr–C": 68.62, "Molière": 83.08}, {"distance_Å": 1.4, "r²SCAN": 40.95, "LDA": 38.15, "PBE0": 41.45, "ωB97M-V": 42.04, "Hartree–Fock": 46.78, "MP2": 41.37, "CCSD(T)": 42.47, "ZBL": 89.21, "Kr–C": 42.67, "Molière": 50.11}, {"distance_Å": 1.5, "r²SCAN": 23.68, "LDA": 21.05, "PBE0": 24.29, "ωB97M-V": 24.9, "Hartree–Fock": 30.03, "MP2": 23.76, "CCSD(T)": 25.06, "ZBL": 62.15, "Kr–C": 26.68, "Molière": 30.38}, {"distance_Å": 1.6, "r²SCAN": 12.97, "LDA": 10.49, "PBE0": 13.67, "ωB97M-V": 14.32, "Hartree–Fock": 19.6, "MP2": 12.84, "CCSD(T)": 14.22, "ZBL": 43.91, "Kr–C": 16.76, "Molière": 18.5}, {"distance_Å": 1.8, "r²SCAN": 1.748, "LDA": 0.242, "PBE0": 2.739, "ωB97M-V": 3.724, "Hartree–Fock": 7.465, "MP2": 2.159, "CCSD(T)": 3.388, "ZBL": 22.71, "Kr–C": 6.693, "Molière": 6.938}, {"distance_Å": 2.0, "r²SCAN": -2.726, "LDA": -3.979, "PBE0": -1.791, "ωB97M-V": -0.886, "Hartree–Fock": 2.465, "MP2": -2.194, "CCSD(T)": -1.356, "ZBL": 12.19, "Kr–C": 2.707, "Molière": 2.634}, {"distance_Å": 2.2, "r²SCAN": -3.947, "LDA": -5.051, "PBE0": -3.107, "ωB97M-V": -2.305, "Hartree–Fock": 0.506, "MP2": -3.1, "CCSD(T)": -2.855, "ZBL": 6.728, "Kr–C": 1.106, "Molière": 1.01}], "closest_approach": {"about": "The turning point of a head-on collision with that energy in the centre-of-mass frame, by interpolating each method's energies.", "values": [{"energy_eV": 1, "distance_Å": {"r²SCAN": 1.823, "LDA": 1.777, "PBE0": 1.856, "ωB97M-V": 1.892, "Hartree–Fock": 2.122, "MP2": 1.836, "CCSD(T)": 1.877, "ZBL": 2.882, "Kr–C": 2.223, "Molière": 2.202}, "formulas'_errors_in_%_of_r²SCAN's_distance": {"ZBL": 58.1, "Kr–C": 21.9, "Molière": 20.8}, "of_the_methods_but_Hartree–Fock": {"spread_in_%_of_r²SCAN's_distance": 6.3, "against_ZBL": "all stop the atoms closer together"}}, {"energy_eV": 3, "distance_Å": {"r²SCAN": 1.766, "LDA": 1.725, "PBE0": 1.792, "ωB97M-V": 1.822, "Hartree–Fock": 1.968, "MP2": 1.775, "CCSD(T)": 1.811, "ZBL": 2.483, "Kr–C": 1.977, "Molière": 1.973}, "formulas'_errors_in_%_of_r²SCAN's_distance": {"ZBL": 40.6, "Kr–C": 12.0, "Molière": 11.7}, "of_the_methods_but_Hartree–Fock": {"spread_in_%_of_r²SCAN's_distance": 5.5, "against_ZBL": "all stop the atoms closer together"}}, {"energy_eV": 10, "distance_Å": {"r²SCAN": 1.638, "LDA": 1.606, "PBE0": 1.649, "ωB97M-V": 1.661, "Hartree–Fock": 1.742, "MP2": 1.637, "CCSD(T)": 1.658, "ZBL": 2.066, "Kr–C": 1.712, "Molière": 1.725}, "formulas'_errors_in_%_of_r²SCAN's_distance": {"ZBL": 26.1, "Kr–C": 4.5, "Molière": 5.3}, "of_the_methods_but_Hartree–Fock": {"spread_in_%_of_r²SCAN's_distance": 3.4, "against_ZBL": "all stop the atoms closer together"}}, {"energy_eV": 30, "distance_Å": {"r²SCAN": 1.458, "LDA": 1.442, "PBE0": 1.461, "ωB97M-V": 1.465, "Hartree–Fock": 1.5, "MP2": 1.459, "CCSD(T)": 1.466, "ZBL": 1.714, "Kr–C": 1.475, "Molière": 1.503}, "formulas'_errors_in_%_of_r²SCAN's_distance": {"ZBL": 17.6, "Kr–C": 1.2, "Molière": 3.1}, "of_the_methods_but_Hartree–Fock": {"spread_in_%_of_r²SCAN's_distance": 1.7, "against_ZBL": "all stop the atoms closer together"}}, {"energy_eV": 100, "distance_Å": {"r²SCAN": 1.225, "LDA": 1.219, "PBE0": 1.225, "ωB97M-V": 1.227, "Hartree–Fock": 1.234, "MP2": 1.227, "CCSD(T)": 1.229, "ZBL": 1.369, "Kr–C": 1.222, "Molière": 1.264}, "formulas'_errors_in_%_of_r²SCAN's_distance": {"ZBL": 11.8, "Kr–C": -0.2, "Molière": 3.2}, "of_the_methods_but_Hartree–Fock": {"spread_in_%_of_r²SCAN's_distance": 0.8, "against_ZBL": "all stop the atoms closer together"}}, {"energy_eV": 300, "distance_Å": {"r²SCAN": 1.002, "LDA": 1.0, "PBE0": 1.002, "ωB97M-V": 1.003, "Hartree–Fock": 1.005, "MP2": 1.004, "CCSD(T)": 1.004, "ZBL": 1.094, "Kr–C": 1.0, "Molière": 1.052}, "formulas'_errors_in_%_of_r²SCAN's_distance": {"ZBL": 9.2, "Kr–C": -0.3, "Molière": 4.9}, "of_the_methods_but_Hartree–Fock": {"spread_in_%_of_r²SCAN's_distance": 0.4, "against_ZBL": "all stop the atoms closer together"}}, {"energy_eV": 1000, "distance_Å": {"r²SCAN": 0.772, "LDA": 0.771, "PBE0": 0.772, "ωB97M-V": 0.772, "Hartree–Fock": 0.773, "ZBL": 0.832, "Kr–C": 0.771, "Molière": 0.828}, "formulas'_errors_in_%_of_r²SCAN's_distance": {"ZBL": 7.8, "Kr–C": -0.1, "Molière": 7.2}, "of_the_methods_but_Hartree–Fock": {"spread_in_%_of_r²SCAN's_distance": 0.2, "against_ZBL": "all stop the atoms closer together"}}, {"energy_eV": 3000, "distance_Å": {"r²SCAN": 0.586, "LDA": 0.585, "PBE0": 0.585, "ωB97M-V": 0.586, "Hartree–Fock": 0.586, "ZBL": 0.625, "Kr–C": 0.584, "Molière": 0.635}, "formulas'_errors_in_%_of_r²SCAN's_distance": {"ZBL": 6.8, "Kr–C": -0.3, "Molière": 8.4}, "of_the_methods_but_Hartree–Fock": {"spread_in_%_of_r²SCAN's_distance": 0.1, "against_ZBL": "all stop the atoms closer together"}}]}, "momentum_transfer_cross_section": {"about": "The classical scattering integral of 1 − cos θ over the impact area, at that energy in the centre-of-mass frame, by our own quadrature. A calculated curve counts only where it's positive, so the pair's attraction is left out. The nuclear stopping is the energy that the moving atom loses to one at rest, integrated over the impact area, and so is that area times half its loss in a head-on collision. It's for the elements' mean masses, and leaves out electronic stopping.", "values": [{"energy_eV": 100, "area_Å²": {"r²SCAN": 5.3, "LDA": 5.23, "PBE0": 5.3, "ωB97M-V": 5.3, "MP2": 5.31, "CCSD(T)": 5.33, "ZBL": 6.72, "Kr–C": 5.24, "Molière": 5.54}, "formulas'_errors_in_%_of_r²SCAN's_area": {"ZBL": 26.8, "Kr–C": -1.1, "Molière": 4.6}, "nuclear_stopping": {"Re on Pt": {"energy_in_the_laboratory_eV": 195, "eV_Å²": {"r²SCAN": 517.0, "ZBL": 656.0}}, "Pt on Re": {"energy_in_the_laboratory_eV": 205, "eV_Å²": {"r²SCAN": 542.0, "ZBL": 687.0}}}}, {"energy_eV": 300, "area_Å²": {"r²SCAN": 3.63, "LDA": 3.62, "PBE0": 3.63, "ωB97M-V": 3.63, "MP2": 3.65, "CCSD(T)": 3.65, "ZBL": 4.35, "Kr–C": 3.58, "Molière": 3.91}, "formulas'_errors_in_%_of_r²SCAN's_area": {"ZBL": 19.7, "Kr–C": -1.4, "Molière": 7.7}, "nuclear_stopping": {"Re on Pt": {"energy_in_the_laboratory_eV": 586, "eV_Å²": {"r²SCAN": 1060.0, "ZBL": 1270.0}}, "Pt on Re": {"energy_in_the_laboratory_eV": 614, "eV_Å²": {"r²SCAN": 1120.0, "ZBL": 1340.0}}}}, {"energy_eV": 1000, "area_Å²": {"r²SCAN": 2.21, "LDA": 2.21, "PBE0": 2.21, "ωB97M-V": 2.21, "ZBL": 2.57, "Kr–C": 2.2, "Molière": 2.5}, "formulas'_errors_in_%_of_r²SCAN's_area": {"ZBL": 16.3, "Kr–C": -0.6, "Molière": 13.0}, "nuclear_stopping": {"Re on Pt": {"energy_in_the_laboratory_eV": 1954, "eV_Å²": {"r²SCAN": 2160.0, "ZBL": 2510.0}}, "Pt on Re": {"energy_in_the_laboratory_eV": 2048, "eV_Å²": {"r²SCAN": 2260.0, "ZBL": 2630.0}}}}, {"energy_eV": 3000, "area_Å²": {"r²SCAN": 1.31, "LDA": 1.3, "PBE0": 1.31, "ωB97M-V": 1.31, "ZBL": 1.5, "Kr–C": 1.3, "Molière": 1.53}, "formulas'_errors_in_%_of_r²SCAN's_area": {"ZBL": 14.7, "Kr–C": -0.4, "Molière": 17.0}, "nuclear_stopping": {"Re on Pt": {"energy_in_the_laboratory_eV": 5863, "eV_Å²": {"r²SCAN": 3830.0, "ZBL": 4390.0}}, "Pt on Re": {"energy_in_the_laboratory_eV": 6143, "eV_Å²": {"r²SCAN": 4010.0, "ZBL": 4600.0}}}}]}, "electronic_states": {"about": "In r²SCAN. The screening is the energy as a share of the bare nuclei's repulsion. The spin is the excess of electrons with one spin over those with the other, or 2S. Where S² is well over S(S + 1), the determinant mixes several spin states, and its spin needn't be the true ground state's. Other methods' spins are given where their lowest configuration's differs. A dipole is positive if the second atom's end is. The next configuration's energy is over the lowest's, and is given only where one that was run lies within 1 eV. It has to differ in its numbers of σ, π, δ or φ electrons, or of doubly filled orbitals.", "values": [{"distance_Å": 0.45, "screening": 0.0411, "electrons": "49 σ, 64 π, 32 δ, 8 φ", "spin": 1, "S²": 0.75, "highest_filled_level_eV": -3.44, "dipole_D": -1.28, "next_configuration_eV": 0.15, "starts_tried": 19}, {"distance_Å": 0.5, "screening": 0.032, "electrons": "51 σ, 64 π, 30 δ, 8 φ", "spin": 3, "S²": 3.76, "highest_filled_level_eV": -4.02, "dipole_D": -1.34, "starts_tried": 23}, {"distance_Å": 0.6, "screening": 0.0195, "electrons": "51 σ, 64 π, 30 δ, 8 φ", "spin": 3, "S²": 3.76, "highest_filled_level_eV": -4.31, "dipole_D": -2.33, "next_configuration_eV": 0.62, "starts_tried": 19}, {"distance_Å": 0.7, "screening": 0.0125, "electrons": "52 σ, 63 π, 30 δ, 8 φ", "spin": 5, "S²": 8.76, "highest_filled_level_eV": -4.61, "dipole_D": 0.5, "next_configuration_eV": 0.29, "starts_tried": 23}, {"distance_Å": 0.8, "screening": 0.00816, "electrons": "53 σ, 62 π, 30 δ, 8 φ", "spin": 5, "S²": 8.76, "highest_filled_level_eV": -5.2, "dipole_D": -1.9, "next_configuration_eV": 0.76, "starts_tried": 20}, {"distance_Å": 0.9, "screening": 0.0054, "electrons": "53 σ, 62 π, 30 δ, 8 φ", "spin": 5, "S²": 8.76, "highest_filled_level_eV": -5.19, "dipole_D": -1.48, "next_configuration_eV": 0.8, "starts_tried": 18}, {"distance_Å": 1.0, "screening": 0.0036, "electrons": "53 σ, 62 π, 30 δ, 8 φ", "spin": 5, "S²": 8.76, "highest_filled_level_eV": -5.32, "dipole_D": -1.4, "next_configuration_eV": 0.59, "starts_tried": 18}, {"distance_Å": 1.1, "screening": 0.00242, "electrons": "53 σ, 62 π, 30 δ, 8 φ", "spin": 5, "S²": 8.76, "highest_filled_level_eV": -5.31, "dipole_D": -1.42, "next_configuration_eV": 0.18, "starts_tried": 23}, {"distance_Å": 1.2, "screening": 0.00161, "electrons": "53 σ, 61 π, 31 δ, 8 φ", "spin": 3, "S²": 3.76, "highest_filled_level_eV": -4.34, "dipole_D": -0.74, "starts_tried": 41}, {"distance_Å": 1.3, "screening": 0.00106, "electrons": "53 σ, 61 π, 31 δ, 8 φ", "spin": 3, "S²": 3.76, "highest_filled_level_eV": -4.02, "dipole_D": -0.91, "spin_in_other_methods": {"LDA": 1, "PBE0": 1, "ωB97M-V": 1, "CCSD(T)": 1}, "next_configuration_eV": 0.01, "starts_tried": 45}, {"distance_Å": 1.4, "screening": 0.000681, "electrons": "54 σ, 60 π, 31 δ, 8 φ", "spin": 1, "S²": 0.76, "highest_filled_level_eV": -4.04, "dipole_D": 1.3, "spin_in_other_methods": {"Hartree–Fock": 3}, "next_configuration_eV": 0.26, "starts_tried": 42}, {"distance_Å": 1.5, "screening": 0.000422, "electrons": "54 σ, 60 π, 31 δ, 8 φ", "spin": 1, "S²": 0.77, "highest_filled_level_eV": -4.16, "dipole_D": 1.03, "next_configuration_eV": 0.4, "starts_tried": 43}, {"distance_Å": 1.6, "screening": 0.000246, "electrons": "54 σ, 60 π, 31 δ, 8 φ", "spin": 1, "S²": 0.8, "highest_filled_level_eV": -4.25, "dipole_D": 0.79, "next_configuration_eV": 0.33, "starts_tried": 41}, {"distance_Å": 1.8, "screening": 3.74e-05, "electrons": "53 σ, 62 π, 30 δ, 8 φ", "spin": 5, "S²": 8.79, "highest_filled_level_eV": -4.16, "dipole_D": -0.84, "spin_in_other_methods": {"LDA": 3}, "next_configuration_eV": 0.36, "starts_tried": 34}, {"distance_Å": 2.0, "screening": -6.47e-05, "electrons": "53 σ, 62 π, 30 δ, 8 φ", "spin": 5, "S²": 8.8, "highest_filled_level_eV": -4.66, "dipole_D": -1.28, "next_configuration_eV": 0.82, "starts_tried": 36}, {"distance_Å": 2.2, "screening": -0.000103, "electrons": "53 σ, 62 π, 30 δ, 8 φ", "spin": 5, "S²": 8.8, "highest_filled_level_eV": -5.03, "dipole_D": -1.87, "starts_tried": 34}]}, "convergence_with_the_basis": [{"distance_Å": 0.6, "r²SCAN_eV": {"double_zeta": 2764.8, "triple_zeta": 2733.8, "quadruple_zeta": 2726.9}, "triple_over_quadruple_in_%": 0.3}, {"distance_Å": 1.0, "r²SCAN_eV": {"double_zeta": 309.8, "triple_zeta": 303.7, "quadruple_zeta": 300.1}, "triple_over_quadruple_in_%": 1.2}, {"distance_Å": 1.5, "r²SCAN_eV": {"double_zeta": 24.68, "triple_zeta": 23.68, "quadruple_zeta": 23.34}, "triple_over_quadruple_in_%": 1.5}, {"distance_Å": 1.8, "r²SCAN_eV": {"double_zeta": 1.956, "triple_zeta": 1.748, "quadruple_zeta": 1.683}, "triple_over_quadruple_in_%": 3.9}], "against_VASP": {"about": "How close VASP's PAW files can come. These are other runs than those above: r²SCAN without spin and with Fermi smearing of 0.3 eV, for the pair and its atoms, so that both codes treat spin and occupations alike. The values are free energies. VASP had its PBE-made files, a cubic box of 11 Å and the stated cutoff. Its error is against PySCF with all electrons, and includes those of its frozen cores, its overlapping spheres, its cutoff and its box, and that of PySCF's basis. The box's reached 3.5% in tests with Cs, at 3 eV. VASP's error is given as a percentage only where the all-electron repulsion is over 3 eV. A null is a run that didn't converge or finish, as VASP's may not where its spheres overlap far.", "values": [{"distance_Å": 1.2, "all_electrons_eV": 110.0, "VASP_eV": {"Re and Pt at 400 eV": 41.46, "Re_pv and Pt_pv at 400 eV": 124.3, "Re_sv_GW and Pt_sv_GW at 900 eV": 121.3}, "error_in_%": {"Re and Pt at 400 eV": -62.3, "Re_pv and Pt_pv at 400 eV": 13.1, "Re_sv_GW and Pt_sv_GW at 900 eV": 10.3}}, {"distance_Å": 1.3, "all_electrons_eV": 65.44, "VASP_eV": {"Re and Pt at 400 eV": 26.15, "Re_pv and Pt_pv at 400 eV": 76.09, "Re_sv_GW and Pt_sv_GW at 900 eV": 72.13}, "error_in_%": {"Re and Pt at 400 eV": -60.0, "Re_pv and Pt_pv at 400 eV": 16.3, "Re_sv_GW and Pt_sv_GW at 900 eV": 10.2}}, {"distance_Å": 1.4, "all_electrons_eV": 37.81, "VASP_eV": {"Re and Pt at 400 eV": 16.58, "Re_pv and Pt_pv at 400 eV": 44.87, "Re_sv_GW and Pt_sv_GW at 900 eV": 41.19}, "error_in_%": {"Re and Pt at 400 eV": -56.1, "Re_pv and Pt_pv at 400 eV": 18.7, "Re_sv_GW and Pt_sv_GW at 900 eV": 8.9}}, {"distance_Å": 1.5, "all_electrons_eV": 20.64, "VASP_eV": {"Re and Pt at 400 eV": 10.05, "Re_pv and Pt_pv at 400 eV": 25.01, "Re_sv_GW and Pt_sv_GW at 900 eV": 22.19}, "error_in_%": {"Re and Pt at 400 eV": -51.3, "Re_pv and Pt_pv at 400 eV": 21.2, "Re_sv_GW and Pt_sv_GW at 900 eV": 7.5}}, {"distance_Å": 1.6, "all_electrons_eV": 9.996, "VASP_eV": {"Re and Pt at 400 eV": 5.024, "Re_pv and Pt_pv at 400 eV": 12.54, "Re_sv_GW and Pt_sv_GW at 900 eV": 10.68}, "error_in_%": {"Re and Pt at 400 eV": -49.7, "Re_pv and Pt_pv at 400 eV": 25.5, "Re_sv_GW and Pt_sv_GW at 900 eV": 6.8}}, {"distance_Å": 1.8, "all_electrons_eV": -0.593, "VASP_eV": {"Re and Pt at 400 eV": -1.654, "Re_pv and Pt_pv at 400 eV": 0.195, "Re_sv_GW and Pt_sv_GW at 900 eV": -0.451}}, {"distance_Å": 2.0, "all_electrons_eV": -4.329, "VASP_eV": {"Re and Pt at 400 eV": -4.537, "Re_pv and Pt_pv at 400 eV": -4.079, "Re_sv_GW and Pt_sv_GW at 900 eV": -4.283}}, {"distance_Å": 2.2, "all_electrons_eV": -5.172, "VASP_eV": {"Re and Pt at 400 eV": -5.165, "Re_pv and Pt_pv at 400 eV": -5.081, "Re_sv_GW and Pt_sv_GW at 900 eV": -5.141}}, {"distance_Å": 2.4, "all_electrons_eV": -4.807, "VASP_eV": {"Re and Pt at 400 eV": -4.759, "Re_pv and Pt_pv at 400 eV": -4.756, "Re_sv_GW and Pt_sv_GW at 900 eV": -4.774}}]}, "notes_on_the_results": {"doubts": ["At 2.2 Å a coupled-cluster amplitude is over 0.25, so one determinant describes the pair poorly, and MP2 and CCSD(T) are less sure there."]}, "run_times": ["a free atom's levels in PySCF, in r²SCAN and then Hartree–Fock, to choose its frozen core, 2 runs (1 atoms): 10 to 19 s each on 16 vCPUs (AMD EPYC).", "all-electron runs of a free atom in PySCF: a search of its configurations in r²SCAN, and then LDA, PBE0, ωB97M-V, Hartree–Fock, MP2 and CCSD(T), 2 runs (1 atoms): 161 to 421 s each on 16 vCPUs (AMD EPYC).", "all-electron runs of the pair at each distance in PySCF: a search of its configurations in r²SCAN, and then LDA, PBE0, ωB97M-V, Hartree–Fock, MP2 and CCSD(T) (2 atoms): 22,343 s on 32 vCPUs (AMD EPYC).", "a search of the pair's configurations, in all-electron Hartree–Fock in PySCF (2 atoms): 11,124 s on 32 vCPUs (Intel Xeon).", "all-electron runs of a free atom in PySCF, from each high-spin filling of its s and d orbitals: r²SCAN, LDA, PBE0, ωB97M-V, Hartree–Fock, MP2 and CCSD(T), 2 runs (1 atoms): 150 to 360 s each on 16 vCPUs (AMD EPYC).", "all-electron r²SCAN single points without spin in PySCF, of the pair and its atoms (2 atoms): 770 s on 16 vCPUs (AMD EPYC)."]}